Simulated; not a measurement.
{"formula": "Cs3Ca2CdCl9", "space_group": "P-3m1", "property": "spin–orbit splittings at the band edges", "method": {"name": "r²SCAN with spin–orbit coupling", "program": "dft", "known_error": "In our tests on 11 semiconductors with no atom heavier than tellurium, r²SCAN's split-off energies were typically 5% under the measured ones (in Carrier and Wei, arXiv:cond-mat/0403409), while its gaps are usually too narrow, and its spin splittings have had only one test against measurement (Sakano et al., arXiv:1205.3005)."}, "notes": ["The bands, and so the gap, were made self-consistent with spin–orbit coupling, with no atom moved.", "The crystal has an inversion, which with time reversal keeps every level twofold, so no band's spins are split.", "The remaining notes are on the crystal's structure and ground state.", "The gap of a halide in r²SCAN+rVV10 is typically 25 to 35% too narrow, by our tests."], "values": {"r²SCAN_gap_without_the_coupling_eV": 5.18, "r²SCAN_gap_with_the_coupling_eV": 5.15, "valence_top_at": "A", "conduction_bottom_at": "Γ", "valence_spin_splitting_meV": 0, "valence_spin_splitting_coefficient_α_eV_Å": 0, "conduction_spin_splitting_meV": 0, "conduction_spin_splitting_coefficient_α_eV_Å": 0}, "structure": {"cell": {"a": 7.516, "c": 9.21}, "sites": [["Cs", "1a", 0, 0, 0], ["Cs", "2d", "1/3", "2/3", 0.3354], ["Ca", "2d", "1/3", "2/3", 0.83], ["Cd", "1b", 0, 0, 0.5], ["Cl", "3e", 0.5, 0, 0], ["Cl", "6i", 0.1639, 0.8361, 0.6632]], "relaxed_in": "r²SCAN+rVV10", "starting_structure": "a calculated one from the Alexandria database"}, "ground_state": {"method": "r²SCAN+rVV10", "program": "dft", "energy_above_hull_meV_per_atom": 0, "magnetic_order": "none"}, "notes_on_the_results": {"notes": ["Without the coupling, the valence edge at A has three levels within 1.0 meV. With it, the second pair of levels there lies under 1 meV lower than the first, and the third 65 meV lower. The closest fit to one threefold level has a split-off energy of 65 meV. That doesn't count as a value, since without the coupling another level lies only 121 meV beyond them, and may be among those pairs.", "Without the coupling, the conduction edge isn't a threefold level that lies clear of the other bands, so it gets no split-off energy."]}, "run_times": {"this_property": ["r²SCAN single point, 2 runs (15 atoms): 6 s (18 k-points) and 10 s (100 k-points) on 4 vCPUs (AMD EPYC).", "r²SCAN single point with band energies, 3 runs (15 atoms, 18 k-points): from 7 s (bands at 6 k-points) to 10 s (bands at 24 k-points) on 4 vCPUs (AMD EPYC), summing to 24 s.", "r²SCAN+SOC single point with band energies (15 atoms, 18 k-points, with a search for the band edges over many further k-points): 17 s on 16 vCPUs (Intel Xeon).", "Together these used 7.2 vCPU-minutes."]}}